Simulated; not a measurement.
{"formula": "FeSi", "space_group": "P2_13", "property": "relaxed structure and ground state", "method": {"name": "rVV10", "program": "VASP 6.6.1", "in_general": "The crystal is relaxed with density functional theory in VASP, a plane-wave PAW code, using rVV10, a nonlocal van der Waals functional, with spin. DFT starts from a learned potential's guess (PET-MAD or PET-OMat) where that lies near the starting structure, and from the starting structure too where the guess goes far. A few collinear magnetic orders are tried wherever a moment survives, and the relaxation keeps the starting symmetry unless such an order lowers it. All this is at 0 K, for perfectly ordered crystals, without zero-point energy, spin–orbit coupling or a Hubbard U. VASP gives the energies, forces and stresses, and our own optimiser moves the atoms and the cell, with the stress corrected for the finite cutoff."}, "structure": {"cell": {"a": 4.466}, "sites": [["Fe", "4a", 0.1136, 0.1136, 0.1136], ["Si", "4a", 0.4092, 0.4092, 0.4092]], "relaxed_in": "rVV10", "starting_structure": "a calculated one from the Materials Project", "before_relaxation": {"space_group": "P2_13", "cell": {"a": 4.402}, "sites": [["Fe", "4a", 0.1131, 0.1131, 0.1131], ["Si", "4a", 0.4087, 0.4087, 0.4087]]}}, "values": {"volume_Å3_per_atom": 11.14, "density_g_per_cm3": 6.26, "formation_energy_eV_per_atom": -0.406, "band_gap_eV": 0.16, "least_direct_gap_eV": 0.18, "magnetic_order": "none"}, "notes_on_the_results": {"notes": ["Relaxed FeSi: space group P2_13, 8 atoms in the primitive cell, 11.14 Å³ per atom, 6.26 g/cm³", "Neighbours: Fe has 7 Si (1 at 2.29, 3 at 2.32 and 3 at 2.51 Å) and 6 Fe at 2.74 Å. Si has 7 Fe (1 at 2.29, 3 at 2.32 and 3 at 2.51 Å). The shortest Si–Si distance is 2.77 Å.", "Formation energy: −0.406 eV per atom, from ferromagnetic bcc Fe (space group Im-3m) and Si (space group Fd-3m).", "Magnetism: no moments. No lower state came from starting with parallel or opposed spins.", "Band gap (rVV10): 0.16 eV, indirect, from a point near k = (0.29, 0.07, 0.07) to a point near k = (0.37, 0.01, 0.17). At their nearest, the two edges' k-points lie 0.20 Å⁻¹ apart. The least direct gap is 0.18 eV, at a point near k = (0.36, 0.14, 0.02). Here k is in the reciprocal axes of the conventional cell."]}, "run_times": {"this_calculation": ["VASP, rVV10 single point, 12 runs (8 atoms): from 13 s (5×5×5 k-mesh, light settings) to 1.8 min (250 k-points, spin-polarised, light settings) on 16 vCPUs (AMD EPYC), summing to 8.2 min.", "VASP, rVV10 single point, 9 runs (16 atoms, spin-polarised, light settings): from 62 s (4×4×4 k-mesh) to 18 min (128 k-points) on 32 vCPUs, summing to 35 min.", "The learned potential PET-OMat, finite-difference Hessian to precondition DFT's relaxation, 3 runs (8 atoms): 8 to 13 s each on 4 vCPUs (AMD EPYC), summing to 32 s.", "VASP, rVV10 relaxation, 3 runs (8 atoms): from 58 s (5×5×5 k-mesh, 3 steps) to 5.5 min (250 k-points, spin-polarised, 7 steps) on 16 vCPUs (AMD EPYC), summing to 11 min.", "VASP, rVV10 single point with band energies (8 atoms, 250 k-points, bands at 177 k-points): 92 s on 16 vCPUs (AMD EPYC).", "Together these used 24 vCPU-hours."]}}